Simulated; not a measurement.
{"formula": "Ba3Sr2CaS6", "space_group": "C2/m", "property": "spin–orbit splittings at the band edges", "method": {"name": "r²SCAN with spin–orbit coupling", "program": "dft", "known_error": "In our tests on 11 semiconductors with no atom heavier than tellurium, r²SCAN's split-off energies were typically 5% under the measured ones (in Carrier and Wei, arXiv:cond-mat/0403409), while its gaps are usually too narrow, and its spin splittings have had only one test against measurement (Sakano et al., arXiv:1205.3005)."}, "notes": ["The bands, and so the gap, were made self-consistent with spin–orbit coupling, with no atom moved.", "The crystal has an inversion, which with time reversal keeps every level twofold, so no band's spins are split.", "Coordinates of k are in the reciprocal axes of the conventional cell.", "The remaining notes are on the crystal's structure and ground state.", "The gap in r²SCAN+rVV10 is typically 20 to 30% too narrow, by our tests."], "structure": {"cell": {"a": 7.521, "b": 13.022, "c": 7.551, "beta": 109.41}, "sites": [["Ba", "2a", 0, 0, 0], ["Ba", "4g", 0, 0.3325, 0], ["Sr", "4h", 0, 0.1666, 0.5], ["Ca", "2d", 0, 0.5, 0.5], ["S", "4i", 0.2517, 0, 0.7317], ["S", "8j", 0.2397, 0.3373, 0.731]], "relaxed_in": "r²SCAN+rVV10", "starting_structure": "a calculated one from the Alexandria database"}, "values": {"r²SCAN_gap_without_the_coupling_eV": 2.58, "r²SCAN_gap_with_the_coupling_eV": 2.55, "valence_top_at": "Γ", "conduction_bottom_at": "zone-boundary point k = (0.5, 0.5, −0.5)", "valence_split_off_energy_eV": 0.12, "valence_spin_splitting_meV": 0, "valence_spin_splitting_coefficient_α_eV_Å": 0, "conduction_spin_splitting_meV": 0, "conduction_spin_splitting_coefficient_α_eV_Å": 0}, "ground_state": {"method": "r²SCAN+rVV10", "program": "dft", "energy_above_hull_meV_per_atom": 30, "magnetic_order": "none"}, "notes_on_the_results": {"notes": ["Without the coupling, the valence edge at Γ has three levels within 38 meV. With it, the second pair of levels there lies 30 meV lower than the first, and the third 137 meV lower. That fits one threefold level which the crystal field has split, with a split-off energy of 119 meV, though the levels' orbitals weren't examined.", "Without the coupling, the conduction edge isn't a threefold level that lies clear of the other bands, so it gets no split-off energy."]}, "run_times": {"this_property": ["r²SCAN single point, 2 runs (12 atoms): 10 s (3×3×3 k-mesh) and 22 s (5×5×5 k-mesh) on 4 vCPUs (AMD EPYC).", "r²SCAN single point with band energies (12 atoms, 3×3×3 k-mesh, bands at 77 k-points): 10 s on 16 vCPUs (AMD EPYC).", "r²SCAN single point with band energies (12 atoms, 3×3×3 k-mesh, bands at 18 k-points): 14 s on 4 vCPUs (AMD EPYC).", "r²SCAN+SOC single point with band energies (12 atoms, 3×3×3 k-mesh, with a search for the band edges over many further k-points): 18 s on 16 vCPUs (AMD EPYC).", "Together these used 11 vCPU-minutes."]}}